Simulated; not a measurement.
{"formula": "Nb4ZnGa", "space_group": "P4/mcc", "property": "orbital make-up of the electronic states", "method": {"name": "r²SCAN, with Löwdin's projections of the states", "program": "our DFT code", "known_error": "In our tests on 61 crystals, our DFT code and VASP agreed within 0.05 eV on a centre and 1 point on a share nine times in ten, but another choice of orbitals often changes a share by 10 to 60% of itself, and typically moves a centre by 0.1 eV, or by 0.3 for an early metal's d and 0.7 for a metal's p."}, "notes": ["Our DFT code projects the states on free atoms' orbitals, made orthogonal by Löwdin's method, and our own script averages over energy, so counts and shares are approximate.", "A shell's centre is the mean energy of the middle 80% of its filled states, over all its element's atoms, and its marks are the means around their 10% and 90% points. Its count includes its share of the bonds, so a formally empty shell has one too.", "In our tests against measurement (in arXiv:1505.05245 and arXiv:2007.11150), r²SCAN put the d states of Zn and Cd 1.6 to 3.2 eV too high.", "Energies are from the Fermi level, and states are counted down to −17 eV. A shell may have gaps between its marks, so its centre is a mean and needn't be a level. Weight in a distant band can pull a mark far out, and the centre too.", "Densities of states are of both spins, and are converged to about 5%, except beside narrow peaks and in dips. Those at the Fermi level are averaged over about 0.1 eV, so beside a steep edge they take in its tail.", "The rest of the states lies in shells that aren't named, such as most elements' outer s, or in no orbital, as between the atoms. Most metals' empty p shells aren't projected on, so their neighbours' counts and shares take in part of that weight."], "structure": {"cell": {"a": 6.271, "c": 5.151}, "sites": [["Nb", "8m", 0.1522, 0.3441, 0], ["Zn", "2a", 0, 0, 0.25], ["Ga", "2c", 0.5, 0.5, 0.25]], "relaxed_in": "r²SCAN", "starting_structure": "a calculated one from the Alexandria database"}, "values": {"filled_shells": {"Nb 4d": {"electrons_per_atom": 4.3, "centre_eV": -1.8, "lower_mark_eV": -4.3, "upper_mark_eV": -0.5}, "Zn 3d": {"electrons_per_atom": 9.9, "centre_eV": -7.25, "lower_mark_eV": -7.6, "upper_mark_eV": -6.9}, "Ga 4s": {"electrons_per_atom": 1.0, "centre_eV": -7.07, "lower_mark_eV": -9.1, "upper_mark_eV": -2.4}, "Ga 4p": {"electrons_per_atom": 2.4, "centre_eV": -2.85, "lower_mark_eV": -6.5, "upper_mark_eV": -0.9}}, "states_at_the_fermi_level_per_eV_per_atom": 0.66, "mean_states_per_eV_per_atom_in_ranges_from_the_fermi_level": {"−1.5 to 0 eV": 1.04, "−0.3 to 0 eV": 0.57, "0 to 0.3 eV": 0.64, "0 to 1.5 eV": 0.7}, "shares_at_the_fermi_level_percent": {"Nb 4d": 85, "Ga 4p": 3, "Zn 3d": 1, "the rest": 10}, "states_at_the_fermi_level_per_eV_per_atom_of_its_element": {"Nb 4d": 0.85, "Zn 3d": 0.034, "Ga 4s": 0.013, "Ga 4p": 0.13}}, "ground_state": {"method": "r²SCAN", "program": "our DFT code", "energy_above_hull_meV_per_atom": 75, "magnetic_order": "none"}, "notes_on_the_results": {"notes": ["Within 1.5 eV of the Fermi level the density of states, per eV and atom and averaged over about 0.1 eV, is highest (1.55) at −1.10 eV. It stays above half of that from −2.18 to −0.43 eV, which reaches beyond those 1.5 eV. Within 1.5 eV of the Fermi level it is lowest (0.55) at −0.15 eV."]}, "run_times": {"this_property": ["Our DFT code, r²SCAN single point with density of states (12 atoms, 252 k-points, 1,573-point k-mesh for the density of states): 19 s on 16 vCPUs (AMD EPYC)."]}}